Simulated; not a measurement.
{"formula": "ThSiSe", "space_group": "I4/mmm", "property": "optical response and colour of a metal", "method": {"name": "r²SCAN", "program": "dft", "known_error": "In our tests on 21 metals, its reflectance near 633 nm missed the measured one by 4 percentage points in the median, but by 19 to 28 in copper, TiN and AuAl₂, and in an earlier test by 38 in VN."}, "notes": ["The spectrum is that of independent particles, without local fields or spin–orbit coupling. The free electrons' damping isn't calculated, but taken as 0.1 eV. The transitions between bands are smeared by 0.1 eV, and their lifetimes, which would smooth peaks and dips, are left out.", "A reflectance is a flat surface's at normal incidence, and the colour is that of its mirror reflection in daylight. They and ε are means over polarisations. The film is free-standing and has that mean ε, and the sunlight is AM1.5G. The sphere is far smaller than the wavelength, and a value for a range is a mean over photon energy. The dip is the lowest clear local minimum from 390 to 750 nm, and its place is only rough.", "The lowest plasmon is taken as the first energy at which ε₁ rises through zero with an ε₂ under 2, or under 5 if that zero is sharp. The strongest peak of energy loss can lie far higher. Over 8 eV ε₁ often grazes zero, so the plasmon can be many eV wide, and another zero could have counted. Its energy hasn't been tested against measurement.", "The remaining notes are on the crystal's structure and ground state.", "A real form can lie above another if it is made at high pressure or temperature. DFT can also misrank two forms, as r²SCAN puts rutile above anatase, and hcp Co above bcc."], "caution": "The crystal's structure or ground state is in some doubt; see the notes after the results.", "values": {"unscreened_plasma_energy_of_free_electrons_eV": 2.91, "least_unscreened_plasma_energy_over_polarisations_eV": 0.61, "polarisation_of_plasmon_and_onset": "across c", "lowest_plasmon_eV": 17.06, "interband_onset_eV": null, "reflectance_percent": {"450 nm": 40, "550 nm": 35, "633 nm": 31, "650 nm": 31}, "permittivity_at_633_nm": {"ε1": 9.0, "ε2": 6.8}, "dip_in_reflectance": {"wavelength_nm": 650, "reflectance_percent": 31}, "interband_ε2": {"0.5 eV": 24, "0.75 eV": 3.7, "1 eV": 1.4, "1.25 eV": 3.9, "1.5 eV": 5.6, "2 eV": 6.8, "3 eV": 15, "5 eV": 11}, "colour_CIELAB": {"L*": 66, "a*": -2, "b*": -6, "C*": 7}, "sunlight_absorbed_by_an_opaque_piece_percent": 55, "daylight_through_a_10_nm_film_percent": 41, "width_of_hyperbolic_range_eV": 0.88, "absorption_of_a_small_sphere_in_water_um2_per_um3": {"400 to 700 nm": 9.6, "700 to 1350 nm": 10}, "mean_interband_ε2_from_800_to_2500_nm": 4.9}, "structure": {"cell": {"a": 4.002, "c": 17.745}, "sites": [["Th", "4e", 0, 0, 0.1302], ["Si", "4c", 0, 0.5, 0], ["Se", "4e", 0, 0, 0.3113]], "relaxed_in": "r²SCAN", "starting_structure": "a calculated one from the Materials Project"}, "ground_state": {"method": "r²SCAN", "program": "dft", "energy_above_hull_meV_per_atom": 18, "magnetic_order": "none"}, "notes_on_the_results": {"notes": ["The free electrons' plasma energy is 2.91 eV (3.5 across c and 0.6 along c). The plasmon is given for light polarised across c, where the crystal conducts best. That polarisation's ε₁ first rises through zero at 1.41 eV, but with an ε₂ of 4.8 that is too damped to count as a plasmon. With such a loss a zero counts only if its width is under a fifth of its energy, and this one's width is 0.35 eV. The lowest zero that is sharp, or has little loss, is the plasmon at 17.06 eV.", "Up to 8 eV, the mean ε₂ of the transitions between bands has local peaks of 17 at 3.2 eV and 13 at 4.6 eV. For light polarised across c, the ε₂ of the transitions between bands is already over 1 at 0.3 eV, the lowest energy that is looked at, so no onset is given. A clear window, in which it stays under 1 just above the plasmon, is looked for only where the plasmon lies under 5 eV.", "At 633 nm, by axis, ε is 5.6 + 5.9i across c and 16 + 8.5i along c. Depending on the polarisation, it reflects 27% across c and 39% along c, a contrast of 12 points.", "Between 0.5 and 5 eV, a small sphere of it in water absorbs with its most prominent peak at 1.22 eV, where its cross-section for each volume is 20 μm² per μm³ and ε is −4.4 + 4.3i for the polarisation that absorbs most. By 5 eV that cross-section has risen further, to 39. The sphere's plasmon needs ε₁ near −3.5 and a small ε₂.", "From 0.34 eV to 1.22 eV the crystal is hyperbolic: ε₁ is negative for one polarisation and positive for another, and in both larger in size than ε₂. The loss matters least at 0.88 eV, where ε is −28 + 4.7i across c and 16 + 0.38i along c. Its lower end is set by the negative ε₁, and just beyond it ε is −242 + 263i across c. Its upper end is set by the negative ε₁, and just beyond it ε is −4.1 + 4.5i across c.", "The remaining notes are on the crystal's structure and ground state.", "The crystal lies 18 meV per atom above another structure of this formula, one from our own calculations in space group Imm2."]}, "run_times": {"this_property": ["r²SCAN single point with independent-particle optics (6 atoms, 512 k-points, 65 empty bands): 18 min on 4 vCPUs (AMD EPYC)."]}}